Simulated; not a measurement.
{"formula": "Sr7Hf(BO3)6", "space_group": "R-3", "property": "point defect", "of": {"defect": "Li on Sr's site", "site": ["Sr", "18f", 0.0406, 0.4628, 0.316]}, "method": {"name": "r²SCAN supercell at one k-point, searched from several starting structures in PBEsol, corrected for its size, and set against HSE06's band edges", "program": "VASP 6.6.1, with our DFT code for the band edges and the permittivity, and pydefect 0.10.1 for the correction", "known_error": "Twenty-four acceptors' levels were 0.26 eV from measured ones on average, and mostly too deep, and localised holes were up to 0.8 eV too deep; formation energies were 0.5 eV off for Schottky and Frenkel pairs, nearly all in halides, and a like calculation of neutral oxygen vacancies was 0.8 eV off."}, "notes": ["The remaining notes are on the crystal's structure and ground state.", "The gap in r²SCAN is typically 20 to 30% too narrow, by our tests."], "caution": "Some of these results are doubtful; see the notes after them.", "values": {"host_band_gap_eV": 6.12, "stable_charges": [0, -1], "further_charges_may_be_stable": true, "transition_levels": [{"charges": "0/-1", "above_valence_band_eV": 1.76, "below_conduction_band_eV": 4.37, "kind": "hole localised at the defect"}], "formation_energy_with_fermi_level_at_valence_band_top_eV": {"0": 1.59, "-1": 3.35}, "formation_energy_with_fermi_level_in_mid_gap_eV": 0.29, "growth_for_these_energies": {"favours_the_defect": "most", "chemical_potentials_from_elements_at_0_K_eV": {"Li": -2.95, "Sr": -5.74}, "in_equilibrium_with": ["O₂ gas at 1000 K and 1 bar", "solid SrHf(BO₃)₂ from OQMD", "solid LiSrBO₃ from the Materials Project", "solid Li₂Sr₄B₁₂O₂₃ from the Materials Project"]}, "unpaired_electrons": {"0": 1, "-1": 0}, "capture_of_a_carrier": {"charge_before": 0, "captures": "electron", "zero_phonon_line_eV": 4.37, "relaxation_energy_eV": 1.41, "mean_phonon_energy_meV": 82, "huang_rhys_factor": 17.1, "classical_barrier_to_nonradiative_capture_eV": 1.55, "emission_peak_if_radiative_eV": 2.96, "emission_width_at_300_K_eV": 0.84}}, "structure": {"cell": {"a": 12.497, "c": 9.413}, "sites": [["Sr", "3a", 0, 0, 0], ["Sr", "18f", 0.0406, 0.4628, 0.316], ["Hf", "3b", 0, 0, 0.5], ["B", "18f", 0.0553, 0.1988, 0.2429], ["O", "18f", 0.0067, 0.7428, 0.7992], ["O", "18f", 0.0399, 0.1561, 0.3844], ["O", "18f", 0.0475, 0.8669, 0.1581]], "relaxed_in": "r²SCAN", "starting_structure": "a calculated one from the Materials Cloud three-dimensional crystals database, as copied in the data set Massive Atomic Diversity"}, "ground_state": {"method": "r²SCAN", "program": "our DFT code", "energy_above_hull_meV_per_atom": 0, "magnetic_order": "none"}, "notes_on_the_results": {"notes": ["Charges from +3 to −1 were calculated, in a supercell of 64 atoms whose images lie 9.6 Å apart. There, at one mean-value k-point, away from Γ, VASP relaxed 16 defect structures with PBEsol, and then, with r²SCAN, the best at each charge that the defect held. A relaxation stops, often at its first step in the second functional, once it is predicted to gain under 4 meV more in the first or 8 meV in the second, and that gain is counted. One that runs out of steps may have up to 50 meV left. The size correction (after Kumagai and Oba) uses a static permittivity of 10.5 to 11.1 by axis. Of two sites it is on the one that is lowest at a charge of −1, by 0.42 eV in PBEsol. Its other charges were started only there, and on another site its levels may differ.", "Aligned by the mean electrostatic potential, HSE06's valence-band top lies 0.83 eV below r²SCAN's, and its conduction-band bottom 0.30 eV above r²SCAN's, whose gap is 4.99 eV with the supercell's settings. These values leave out spin–orbit coupling, which hardly changes the ground state's gap. Unless it is said below, a deep level stays put while those edges move, so its depth changes by that edge's shift.", "At the level (0/−1) the hole is localised on a pair of O that were 2.40 Å apart. Its energy is taken from the orbital that it empties, in the distorted cell with that orbital filled, since r²SCAN would spread it out, and moves with the valence-band top from r²SCAN to HSE06. It isn't known whether the defect can turn positive, since no starting structure put a second hole into the first one's distortion.", "At a charge of −1, it has 3 O at 1.93 to 2.00 Å, where Sr had 8 O at 2.48 to 2.92 Å and 1 B at 2.99 Å (of which 1 B is now 4.00 Å away and 5 O are now 3.14 to 3.87 Å away), and lies 1.0 Å off the site. At a charge of 0 the defect has the localised hole. It is shared by two O, which close from 2.40 to 2.20 Å and hold 56% and 37% of its orbital.", "At a charge of 0 the defect can capture an electron from the conduction-band bottom, which frees 4.37 eV. The atoms then move, by 3.0 amu^½ Å in mass-weighted distance, and give 1.41 eV to phonons, so the emission peaks at 2.96 eV. Of that relaxation, 0.47 eV is the correction for the cell's size, mostly for the ions' polarisation beyond it. The motion and its forces are only those within the cell. By the forces that set off that motion, the phonons' mean energy is 82 meV, and so the Huang–Rhys factor is 17. That makes the band 0.80 eV wide at half its height in the cold, and 0.84 eV at 300 K. The two states' parabolas cross 1.6 eV up, which is the classical barrier to capture without light. Any error in HSE06's gap passes into these energies. Stiff modes rule the phonons' mean energy, so the Huang–Rhys factor is a lower bound. The electron is taken from its band's edge, though by this method it first traps itself in this crystal, by 0.88 eV, which would lower the zero-phonon line by as much. In our tests in GaN, this method's emission peaks were 0.15 to 0.9 eV too low.", "These further numbers aren't settled. States at a charge of +2 and +1 aren't counted, since this method can't put a further, loosely held hole on the same footing as the trapped first one. If they are counted, then by r²SCAN's own states, at +2, +1, 0 and −1, without the trapped one, (+2/+1) lies 0.47 eV above the valence-band top, and (+1/−1) lies 0.52 eV above the valence-band top. A carrier in a wide orbital is counted from its band edge there, and moves with it from r²SCAN to HSE06. The energy of so spread a hole depends on the cell. At its one k-point, the perfect crystal's highest filled level lies 0.04 eV below the valence-band top.", "By this method a hole also traps itself in the perfect crystal, by 1.04 eV, so no more than the rest of its depth binds it to the defect.", "O₂ is taken as no richer than at 1000 K and 1 bar, and all else is at 0 K. With the Fermi level less than 2.77 eV below the conduction-band bottom its energy is below zero, so it would form until it had pushed the Fermi level back.", "Only the nearest neighbours are listed, so longer bonds may be left out. HSE06 often makes so wide a gap too narrow, by a few tenths of an eV or, in the widest, by over 2 eV, so levels may lie further from one edge or both than is given, and one just inside the true gap may be missed. The edges' error also passes into the formation energies of charged states, and of those with a shallow or localised carrier."]}, "run_times": {"this_property": ["Our DFT code, HSE06 single point with band energies (32 atoms, 3×3×3 k-mesh, bands at 1 k-point): 1.9 min on 16 vCPUs (AMD EPYC).", "Our DFT code, r²SCAN single point with band energies (32 atoms, 54 k-points, bands at 4 k-points): 10 s on 16 vCPUs (AMD EPYC).", "Our DFT code, r²SCAN DFPT Γ-point phonons, permittivity and Born charges with their ground state (32 atoms, 3×3×3 k-mesh, further k-points of its own for the field's response): 76 s on 16 vCPUs (AMD EPYC).", "pydefect, finite-size charge corrections, 28 runs: 2 to 4 s each on 4 vCPUs (AMD EPYC), summing to 70 s.", "Its runs, timed or not, include those on the perfect crystal, and any on an element, but not those behind its hull of competing phases."]}}